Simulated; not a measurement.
{"formula": "NaNiPdO4", "space_group": "Imma", "property": "magnetic ground state among collinear orders", "method": {"name": "r²SCAN+U (U = 2.4 eV on Ni)", "program": "dft", "known_error": "On oxides and halides with a U in our tests, it told rightly whether a magnet has a net moment or is an antiferromagnet in 158 of 184, missed measured ordered moments by 0.3 μB on average, and gave an order to 10 of 11 that really have none. Its competing phases and elements may have used any of our builds. Put on one zero, their energies agreed within 0.13 meV per atom in nine of ten, but about one magnetic run in fifty ended in another state."}, "notes": ["The moments are spins alone, and a site's is that within a sphere whose radius is about 0.4 of its atom's shortest bond.", "A label such as O1 counts that element's sites, in the structure's order.", "In our tests on oxides, the gap in r²SCAN with a U missed measured ones by 0.5 eV on average, and was about as often too wide as too narrow."], "caution": "Some of these results are doubtful; see the notes after them.", "values": {"magnetic_order": "ferromagnetic", "kind_of_order_is_decided_in_this_method": false, "net_moment_μB_per_formula_unit": 1.0, "magnetisation_T": 0.15, "site_moments_μB": {"Ni": 1.07, "O1": -0.12, "O2": 0.08}, "list_of_orders": [{"order": "parallel spins", "energy_meV_per_magnetic_atom": 0}, {"order": "spins opposed in none of the Ni–Ni pairs at 2.91 Å, half at 5.39 Å and all at 6.19 Å", "energy_meV_per_magnetic_atom": 0.6}, {"order": "spins opposed in none of the Ni–Ni pairs at 2.91 Å, all at 5.39 Å and none at 6.19 Å", "energy_meV_per_magnetic_atom": 1.2}, {"order": "spins opposed in half of the Ni–Ni pairs at 2.91 Å, all at 5.39 Å and none at 6.19 Å", "energy_meV_per_magnetic_atom": 5.0}, {"order": "spins opposed in all of the Ni–Ni pairs at 2.91 Å, all at 5.39 Å and none at 6.19 Å", "energy_meV_per_magnetic_atom": 10.1}]}, "structure": {"cell": {"a": 5.811, "b": 6.185, "c": 8.839}, "sites": [["Na", "4e", 0, 0.25, 0.6478], ["Ni", "4c", 0.25, 0.25, 0.25], ["Pd", "4a", 0, 0, 0], ["O", "8h", 0, 0.0494, 0.2248], ["O", "8i", 0.2202, 0.25, 0.0108]], "relaxed_in": "r²SCAN+U (U = 2.4 eV on Ni)", "starting_structure": "a calculated one from the Alexandria database"}, "ground_state": {"method": "r²SCAN+U", "program": "dft", "energy_above_hull_meV_per_atom": 42}, "notes_on_the_results": {"notes": ["By their coarse meshes of k-points, the list's energies can be several meV off.", "The magnetic order is undecided, since the lowest states are too close to rank with confidence. One of them has opposed spins and no net moment, and the values are for another.", "This is the lowest state found from ten collinear starts. The list's distances and energies, per Ni, are from rougher runs with fewer k-points, on the structure relaxed from parallel spins. With the full k-points, and relaxed only where that promised a gain, the best other state lies 0.6 meV per Ni higher. The gap depends on the order: in r²SCAN+U and on the same k-points, another state, with opposed spins and no net moment, has a gap that is 0.19 eV wider. The list leaves out further states, from +5.0 up.", "The electrons with a U may settle in several states, and this is the lowest that a search found in this cell."]}}